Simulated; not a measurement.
{"material": "amorphous B₃₉H₃₇N₂₄ at 2.572 g/cm³", "family": "covalent amorphous films", "design": {"base": "B", "second": "H", "second_percent": 37, "third": "N", "third_percent": 24, "fourth": null, "fourth_percent": 0, "packing": 103}, "nominal_atomic_percent": {"B": 39.0, "H": 37.0, "N": 24.0}, "method": "One cell of this glass, which learned potentials quenched from the melt and DFT then relaxed. One cell's values scatter about the glass's. Springs hindered gas molecules from forming while it was hot, and where there is Si they also hinder any O from bonding to C or H. The density is an input. So fast a quench leaves far more dangling bonds than a real film has, and the composition may really crystallise or unmix. VASP then calculated the cells in r²SCAN+rVV10 at one k-point, without spin. A cell counts as relaxed if no force is over 0.15 eV/Å. A learned potential proposes how the ions follow a strain or a field, and directions in which it slides are pinned. That can leave one cell's modulus a fifth too high. The moduli are Voigt's averages, an upper bound. Neighbours are counted within 0.4 Å of the sum of their covalent radii but not across four-membered rings, and their means are over the atoms other than hydrogen. The mean bond length averages each kind of bond's median, and leaves out bonds to hydrogen. The formation energy is from the elements' crystals and molecules, whose runs had their own cutoff and k-meshes, with no correction. The electrons' responses are plain r²SCAN's. The spectrum is of independent electrons on a finer mesh, with the empty bands raised by HSE06's shift. The index is at 633 nm, from ε∞ in a finite field, with that spectrum's dispersion. A defect's absorption can pull a cell's index below √ε∞.", "check_against_measurements": {"summary": "Against measurements on deposited films, at their measured densities, this method's mean error, and its root-mean-square error in a change, were: Young's modulus 15% high and 31% (9 cases, and 4 with no value); index 31% high and 76% (10 cases, and 7 with no value); dielectric constant κ 4% low and 23% (13 cases, and 1 with no value). Over amorphous materials of all sorts, they were 1% high and 2% for 50 bond lengths, and 1% high and 13% for 53 coordination numbers. The index did no better than predicting no change. No formation energy or thermal conductivity was compared.", "properties": {"Young's modulus": {"bar": "missed, with an error in a change of 31%, against a bar of 22% and 143% for predicting no change", "least_change_taken_as_resolved": "37%"}, "dielectric constant κ": {"bar": "missed, with an error in a change of 23%, against a bar of 15% and 40% for predicting no change", "least_change_taken_as_resolved": "27%"}, "mean bond length": {"bar": "missed, with an error in a change of 2.7% among films, against a bar of 2% and 22% for predicting no change", "least_change_taken_as_resolved": "4%"}, "mean coordination number": {"bar": "missed, with an error in a change of 13% (15% among films), against a bar of 10% and 69% for predicting no change", "least_change_taken_as_resolved": "17%"}}, "failed": {"refractive index": "an error in a change of 76%, against a bar of 3.5% and 18% for predicting no change"}}, "atoms_in_the_cell": {"B": 52, "H": 50, "N": 32}, "density_g_per_cm3": 2.572, "youngs_modulus_gpa": 415.017, "mean_coordination": 4.274, "mean_bond_length_angstrom": 1.592, "formation_energy_ev_per_atom": -0.286, "pressure_gpa": 31.341, "static_dielectric_constant": 8.674, "refractive_index": 2.651, "bulk_modulus_gpa": 271.793, "shear_modulus_gpa": 166.606, "electronic_dielectric_constant": 5.874, "hse06_gap_between_levels_at_gamma_ev": 1.87, "failures": [], "structure_from_the_learned_potential": {"cubic_cell_side_angstrom": 8.814, "positions_angstrom": {"B": [[4.746, 8.047, 8.429], [3.529, 5.389, 0.653], [7.55, 4.196, 6.448], [3.171, 7.559, 7.792], [6.06, 1.317, 0.24], [6.09, 1.866, 2.689], [4.771, 3.342, 1.062], [7.49, 3.159, 1.09], [1.133, 7.07, 2.719], [6.204, 5.07, 0.882], [6.733, 4.183, 3.024], [8.132, 0.147, 3.462], [0.097, 5.688, 4.576], [0.024, 7.782, 7.425], [6.726, 2.507, 4.932], [8.66, 4.084, 5.173], [5.023, 5.922, 3.361], [8.22, 4.743, 7.956], [8.522, 2.482, 3.049], [8.594, 0.507, 6.804], [7.397, 6.971, 7.148], [7.417, 6.469, 2.833], [1.217, 5.153, 5.781], [4.464, 3.495, 3.49], [5.556, 8.212, 2.984], [1.152, 0.861, 1.862], [3.414, 6.646, 6.378], [5.794, 6.461, 6.658], [3.804, 1.139, 3.678], [5.175, 3.127, 6.681], [3.322, 1.513, 7.341], [3.296, 7.571, 4.105], [0.195, 6.706, 5.887], [6.001, 7.991, 7.259], [3.652, 6.984, 0.47], [7.367, 8.661, 7.771], [2.394, 3.321, 8.685], [0.035, 1.503, 5.062], [1.792, 6.724, 6.863], [1.344, 5.321, 7.677], [1.076, 8.134, 6.164], [1.171, 2.538, 6.774], [0.362, 4.011, 6.76], [2.076, 2.972, 3.125], [2.703, 5.32, 3.313], [4.543, 7.866, 6.726], [2.143, 8.094, 0.09], [0.434, 4.759, 2.374], [2.144, 0.451, 5.552], [3.471, 1.234, 0.168], [5.422, 0.523, 6.251], [7.743, 0.358, 5.251]], "H": [[8.296, 2.416, 0.684], [0.667, 5.026, 1.237], [0.364, 5.424, 8.589], [3.58, 7.423, 1.551], [6.122, 1.824, 8.011], [5.873, 0.73, 4.34], [4.477, 3.723, 2.272], [4.963, 3.518, 7.748], [1.373, 0.028, 3.607], [3.227, 4.872, 7.649], [7.715, 1.061, 1.733], [6.964, 8.45, 0.971], [1.466, 6.833, 1.607], [6.544, 3.791, 8.25], [7.018, 2.227, 6.909], [4.987, 7.032, 0.292], [3.99, 4.948, 4.92], [1.341, 3.086, 0.368], [6.984, 7.601, 4.336], [5.136, 7.419, 4.841], [4.794, 0.258, 1.354], [0.618, 6.814, 0.405], [0.33, 0.961, 1.049], [3.021, 6.969, 5.302], [1.925, 2.401, 4.844], [3.832, 5.543, 6.374], [3.019, 0.015, 1.767], [5.396, 7.832, 1.895], [7.702, 6.507, 0.672], [3.059, 2.515, 1.658], [4.836, 5.998, 2.218], [1.259, 1.038, 8.172], [2.772, 0.557, 6.69], [6.086, 4.445, 2.022], [3.052, 5.202, 1.74], [5.48, 5.654, 7.443], [3.001, 3.435, 6.644], [7.888, 5.054, 4.905], [0.569, 7.693, 5.096], [5.653, 6.098, 5.568], [6.638, 5.608, 4.608], [2.266, 4.774, 5.425], [8.742, 1.936, 8.374], [7.626, 8.034, 5.515], [7.566, 5.979, 7.885], [6.284, 7.104, 1.21], [6.899, 5.121, 6.239], [4.129, 1.835, 5.568], [0.122, 8.371, 0.629], [4.675, 3.877, 5.906]], "N": [[3.483, 2.65, 0.753], [2.547, 4.78, 8.412], [2.384, 6.702, 3.44], [4.547, 1.705, 6.491], [0.701, 8.536, 2.901], [7.06, 7.853, 3.347], [7.221, 0.363, 0.332], [3.017, 0.168, 4.382], [1.721, 4.318, 3.05], [4.048, 4.89, 3.899], [4.768, 0.519, 0.377], [2.405, 0.427, 1.062], [8.04, 3.757, 2.405], [6.491, 5.529, 3.601], [7.199, 4.232, 0.086], [3.39, 2.52, 3.659], [1.407, 1.759, 5.431], [5.076, 0.817, 3.069], [0.519, 1.514, 7.651], [2.545, 2.766, 7.257], [6.042, 2.463, 1.279], [6.401, 0.988, 5.193], [6.954, 6.333, 1.327], [5.932, 3.07, 3.714], [4.755, 7.306, 3.902], [4.866, 4.696, 0.531], [6.662, 3.012, 6.358], [8.238, 2.738, 4.559], [0.024, 6.066, 3.111], [0.646, 7.749, 8.81], [1.097, 2.072, 2.693], [7.557, 1.338, 2.724]]}}, "structure_relaxed_by_dft": {"cubic_cell_side_angstrom": 8.814, "positions_angstrom": {"B": [[4.723, 8.078, 8.444], [3.553, 5.417, 0.63], [7.572, 4.175, 6.436], [3.173, 7.548, 7.83], [6.063, 1.351, 0.236], [6.09, 1.874, 2.68], [4.785, 3.361, 1.036], [7.495, 3.178, 1.075], [1.136, 7.056, 2.748], [6.212, 5.103, 0.851], [6.724, 4.184, 3.027], [8.126, 0.139, 3.422], [0.141, 5.76, 4.637], [0.043, 7.755, 7.458], [6.727, 2.488, 4.927], [8.675, 4.03, 5.173], [5.034, 5.919, 3.375], [8.218, 4.799, 7.923], [8.52, 2.484, 3.022], [8.642, 0.473, 6.83], [7.408, 6.955, 7.184], [7.426, 6.454, 2.837], [1.252, 4.966, 5.639], [4.471, 3.504, 3.512], [5.555, 8.222, 2.97], [1.141, 0.872, 1.841], [3.514, 6.593, 6.459], [5.758, 6.437, 6.663], [3.802, 1.158, 3.669], [5.164, 3.123, 6.665], [3.328, 1.506, 7.332], [3.309, 7.625, 3.958], [8.545, 6.927, 5.777], [5.986, 7.94, 7.337], [3.613, 7.0, 0.558], [7.365, 8.65, 7.78], [2.405, 3.33, 8.684], [0.097, 1.513, 4.993], [1.896, 6.796, 6.873], [1.356, 5.283, 7.547], [1.055, 8.115, 6.181], [1.177, 2.519, 6.792], [0.395, 3.985, 6.725], [2.069, 2.971, 3.115], [2.744, 5.313, 3.21], [4.578, 7.83, 6.672], [2.167, 8.052, 0.138], [0.435, 4.765, 2.357], [2.143, 0.446, 5.542], [3.459, 1.262, 0.177], [5.481, 0.506, 6.306], [7.778, 0.374, 5.295]], "H": [[8.285, 2.423, 0.661], [0.606, 5.063, 1.206], [0.405, 5.507, 8.436], [3.62, 7.448, 1.64], [6.169, 1.877, 8.024], [5.902, 0.683, 4.354], [4.525, 3.738, 2.28], [4.946, 3.526, 7.739], [1.375, 0.019, 3.577], [3.251, 4.853, 7.683], [7.708, 1.053, 1.711], [6.864, 8.437, 0.945], [1.523, 6.806, 1.656], [6.536, 3.781, 8.251], [7.011, 2.239, 6.898], [4.982, 7.063, 0.294], [3.938, 4.994, 4.919], [1.35, 3.061, 0.359], [6.937, 7.572, 4.297], [5.061, 7.472, 4.848], [4.794, 0.341, 1.363], [0.585, 6.824, 0.529], [0.309, 0.965, 1.032], [2.54, 6.744, 5.666], [1.972, 2.427, 4.882], [3.8, 5.451, 6.388], [3.005, 0.082, 1.79], [5.393, 7.849, 1.87], [7.685, 6.604, 0.693], [3.072, 2.571, 1.672], [4.865, 5.987, 2.232], [1.236, 1.031, 8.22], [2.761, 0.52, 6.7], [6.097, 4.471, 2.025], [3.092, 5.264, 1.806], [5.47, 5.595, 7.432], [2.971, 3.438, 6.619], [7.954, 4.944, 4.763], [0.62, 7.733, 5.092], [5.761, 6.12, 5.55], [6.655, 5.617, 4.615], [2.333, 4.569, 5.42], [8.722, 1.927, 8.356], [7.63, 7.992, 5.448], [7.603, 6.048, 7.979], [6.249, 7.092, 1.316], [6.954, 5.129, 6.276], [4.19, 1.742, 5.553], [0.149, 8.407, 0.595], [4.645, 3.846, 5.877]], "N": [[3.489, 2.684, 0.753], [2.537, 4.778, 8.423], [2.39, 6.705, 3.495], [4.573, 1.685, 6.506], [0.693, 8.523, 2.879], [7.046, 7.862, 3.334], [7.196, 0.355, 0.341], [3.011, 0.169, 4.363], [1.716, 4.313, 3.022], [4.052, 4.9, 3.907], [4.763, 0.563, 0.373], [2.408, 0.456, 1.059], [8.036, 3.764, 2.397], [6.494, 5.534, 3.614], [7.194, 4.253, 0.063], [3.384, 2.533, 3.65], [1.434, 1.765, 5.438], [5.067, 0.823, 3.055], [0.525, 1.496, 7.664], [2.555, 2.762, 7.255], [6.051, 2.486, 1.275], [6.422, 0.956, 5.201], [6.956, 6.342, 1.342], [5.942, 3.06, 3.723], [4.753, 7.312, 3.886], [4.868, 4.724, 0.528], [6.647, 3.017, 6.339], [8.23, 2.703, 4.548], [0.038, 6.067, 3.133], [0.666, 7.711, 0.026], [1.089, 2.057, 2.711], [7.559, 1.337, 2.709]]}}, "run_times": ["melt and quenches on learned NEPs in LAMMPS, and an anneal on PET-MAD-S 1.6, 6 runs (134 to 138 atoms): 5,351 to 5,568 s each on 4 vCPUs (Intel Xeon).", "r²SCAN+rVV10 relaxation in VASP, 6 runs (134 to 138 atoms): 456 to 1,006 s each on 16 vCPUs (AMD EPYC, Intel Xeon).", "r²SCAN response to a field in VASP, 4 runs (134 to 138 atoms): 440 to 648 s each on 16 vCPUs (AMD EPYC, Intel Xeon).", "r²SCAN+rVV10 force constants in VASP, 4 runs (134 to 138 atoms): 683 to 811 s each on 16 vCPUs (AMD EPYC, Intel Xeon).", "r²SCAN+rVV10 elastic constants in VASP, 6 runs (134 to 138 atoms): 598 to 942 s each on 16 vCPUs (AMD EPYC, Intel Xeon).", "HSE06 levels in VASP, 4 runs (134 to 138 atoms): 65 to 89 s each on 16 vCPUs (AMD EPYC, Intel Xeon).", "r²SCAN optical spectrum in VASP, 4 runs (134 to 138 atoms): 219 to 504 s each on 16 vCPUs (AMD EPYC, Intel Xeon)."]}